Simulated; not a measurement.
{"material": "amorphous SiO₂/largely crystalline HfO₂ with an oxide layer of Pm, at 3.6×10¹⁴ cations/cm²", "family": "thinner and thicker dipole layers between amorphous silica and largely crystalline hafnia", "design": {"dopant": "Pm", "codopant": null, "share": 50, "cations": 4}, "added_cations_1e14_per_cm2": {"Pm": 3.63}, "method": "Learned potentials made this structure. NEP89 quenched the two films, and PET-MAD relaxed them, and then, with every mass set to 25 u, melted the middle of the stack at 5000 K, held it at 3200 K for 4.5 ps, cooled it to 1400 K in 9 ps and then to 100 K, and relaxed it. r²SCAN in our DFT code at 500 eV (PAW, Γ point, dipole correction) then relaxed it for up to 12 steps, towards 0.12 eV/Å. Atoms tagged 0 stayed where the potentials put them, and those tagged 2 moved as one body. The undoped stacks' and crystalline oxides' values were calculated beforehand in our DFT code, with the same PAW files. A threshold shift is the vacuum step of a blank, which is the same stack with a layer of HfO₂, less this stack's. The learned potential is poor for open 4f shells, so it melted La in place of Pm, and only the DFT relaxation tells the two apart. There Pm is trivalent, with its 4f electrons held in the core, so their levels are left out of the gap. The blank's layer has as many cations as this one. What HSE06 adds to the blank is taken from a blank with eight. No cell was tested for whether bonds still join the silica to the hafnia.", "check_against_measurements": "At this dose the method failed its check. With La, Al and Y, mean shifts from the blank were 0.165 V off, where predicting no shift gives 0.166, though the three came out in the measured order. From the stack with no layer, which wasn't the check's zero, they were 0.05 V off. The measured values were interpolated or scaled from other doses, and the other elements and quantities are unchecked at this one. No measured shift was compared for Pm.", "limits": "There is no silicon channel, gate metal or fixed charge, and the layer was put at the interface by hand. The potentials have no explicit long-range electrostatics. PET-MAD's energies favour large dipoles more than r²SCAN's do, so it probably exaggerates differences between layers. The slab's free faces can set its gap. The melt's height is fixed by an assumed volume for each oxide, which the added thickness mostly repeats.", "note": "This is one small glass. Its step scatters from glass to glass by 0.6 to 1.2 V, depending on the layer, so only the mean of many is a prediction. A state's shares are as our DFT code divides it among the atoms, and another division would give other shares.", "caution": "Some of these results are doubtful; see the notes after them.", "zero_of_the_shifts": "The blank only adds HfO₂ to HfO₂, which should shift nothing, yet its vacuum step lies 0.21 ± 0.05 V from that of the stack with no layer, for an unknown cause. So the zero of these shifts is unsure by about that much, and those from the blank were mostly more negative than the measured ones.", "threshold_shift_of_all_cells_V": {"mean": -0.421, "standard_error": 0.082, "cells": 128, "mean_from_the_stack_with_no_layer": -0.207}, "r2SCAN": {"vacuum_step_hafnia_less_silica_eV": -1.46, "slab_gap_eV": 4.382, "highest_filled_state_shares": {"O": 0.95, "Si": 0.01, "Hf": 0.03, "Pm": 0.01}, "lowest_empty_state_shares": {"O": 0.4, "Si": 0.0, "Hf": 0.6, "Pm": 0.0}, "threshold_shift_V": -0.155, "largest_force_left_eV_per_angstrom": 0.098, "dopants": {"Pm": {"effective_coordination_number": 5.28, "oxygen_bond_angstrom": 2.358, "share_of_its_oxygens_on_Si": 0.35, "share_of_its_oxygens_on_Hf": 0.71}}, "Si_O_Si_bridges": 44, "oxygens_on_one_Si": 8, "O_O_bonds": 0}, "structure_from_the_learned_potentials": {"cell_angstrom": [10.5, 10.5, 28.0], "elements": "O O Si O O O O Si O O O Si O O O Si O Si Si O O O O O O O Si O Si Si O O O Si O O Si O Si O Si O O O O Si O O Si O Si O O O O Si O O Si O O Si Si O O Si Si O Si Si O O O O Hf O O O O O O O O O Hf Hf O Hf Hf O O Hf O Hf O O O Hf O Hf Hf O O O O O O Hf Hf O O O Hf Hf O O Hf O Hf O O Hf O O O Hf O O O O Hf Hf O Hf O O O Hf O O O O Hf Hf O O Pm Pm O Pm O O O Pm", "tags": "1000100110000110010010110010011010101111100110011111001110000100111100112212111222122212111221121121212122212211121212112222122111122211211121211111111111", "positions_angstrom": [[6.456, 9.052, 9.898], [10.329, 9.98, 5.463], [3.38, 1.358, 6.166], [6.757, 5.049, 8.36], [0.649, 9.234, 9.975], [6.169, 8.656, 5.663], [4.841, 9.188, 7.846], [3.47, 8.497, 11.621], [2.83, 1.98, 13.166], [3.032, 5.545, 5.238], [8.821, 7.913, 5.539], [7.364, 7.682, 6.207], [7.902, 3.769, 6.391], [8.604, 7.651, 10.146], [3.539, 1.904, 10.598], [0.332, 0.782, 6.282], [10.494, 8.426, 7.572], [4.29, 2.028, 9.139], [10.331, 9.633, 8.661], [9.469, 2.91, 8.388], [9.126, 5.184, 10.162], [4.723, 3.605, 8.988], [5.898, 5.27, 10.83], [5.445, 0.882, 9.239], [10.488, 4.592, 6.683], [1.016, 7.548, 5.273], [9.93, 3.864, 9.653], [3.54, 8.05, 5.901], [9.413, 3.357, 6.827], [6.001, 4.591, 12.312], [7.508, 3.937, 12.457], [0.295, 0.471, 7.885], [9.618, 2.874, 10.937], [10.304, 8.426, 5.941], [5.825, 5.456, 13.633], [1.853, 0.997, 5.846], [1.214, 8.13, 11.002], [8.377, 6.478, 12.478], [4.098, 2.06, 12.118], [2.713, 4.547, 14.17], [8.051, 2.802, 11.404], [9.912, 2.078, 5.959], [6.963, 6.157, 5.903], [7.072, 3.034, 10.109], [0.872, 4.489, 9.167], [3.625, 4.202, 6.004], [1.872, 6.428, 7.404], [2.646, 7.433, 10.647], [7.799, 8.59, 9.177], [4.07, 9.547, 10.532], [6.108, 4.251, 9.58], [7.093, 10.215, 13.976], [3.558, 1.579, 7.773], [3.666, 2.724, 5.315], [4.796, 3.506, 12.275], [5.15, 9.787, 9.34], [4.251, 7.976, 12.875], [4.324, 0.111, 5.699], [2.386, 6.914, 5.92], [5.187, 4.408, 6.372], [7.48, 7.823, 7.806], [9.154, 6.517, 11.117], [4.714, 9.126, 6.244], [2.556, 3.998, 7.228], [0.19, 6.998, 11.444], [6.688, 1.143, 13.391], [2.806, 2.988, 14.48], [7.793, 1.435, 12.204], [6.7, 4.818, 6.749], [1.29, 4.928, 7.64], [6.74, 2.262, 14.591], [8.757, 9.876, 8.946], [6.402, 5.712, 22.697], [1.152, 8.466, 20.937], [3.032, 3.312, 17.229], [1.144, 5.738, 20.746], [10.044, 4.989, 15.002], [6.576, 7.034, 18.464], [9.952, 8.141, 14.794], [4.656, 8.468, 20.925], [4.655, 0.493, 20.74], [6.402, 0.462, 22.693], [10.063, 1.662, 18.041], [2.9, 5.714, 22.691], [9.905, 9.586, 21.234], [8.15, 1.749, 22.33], [3.01, 4.428, 19.058], [8.151, 6.998, 22.327], [1.025, 0.398, 18.569], [1.528, 9.977, 16.86], [0.923, 7.387, 17.737], [4.652, 1.751, 22.324], [4.651, 3.217, 20.935], [4.433, 0.562, 18.644], [4.95, 2.269, 17.864], [9.902, 8.151, 22.762], [4.642, 4.655, 16.904], [8.287, 0.539, 18.551], [6.4, 8.153, 22.749], [4.794, 5.84, 18.544], [4.652, 7.003, 22.319], [3.068, 6.952, 18.891], [6.4, 2.903, 22.758], [7.562, 1.886, 17.271], [1.148, 3.214, 20.934], [9.899, 5.709, 22.697], [8.158, 8.463, 20.937], [0.289, 6.607, 15.915], [9.897, 4.333, 21.227], [9.899, 2.901, 22.755], [6.379, 4.561, 19.116], [1.509, 4.793, 16.945], [8.094, 5.52, 18.388], [2.898, 4.334, 21.227], [9.876, 9.824, 19.145], [2.905, 8.152, 22.748], [2.793, 8.355, 17.42], [9.905, 0.46, 22.706], [8.468, 9.482, 15.148], [2.832, 9.723, 19.113], [2.899, 2.902, 22.754], [2.905, 9.585, 21.223], [8.158, 0.487, 20.749], [4.653, 5.738, 20.742], [8.014, 9.689, 17.071], [1.15, 1.749, 22.326], [2.906, 0.461, 22.691], [6.939, 7.992, 15.487], [2.122, 7.736, 15.472], [9.914, 4.793, 19.036], [6.124, 3.014, 16.389], [6.402, 4.334, 21.229], [8.148, 3.21, 20.934], [1.149, 7.0, 22.326], [9.818, 0.49, 14.987], [7.556, 4.448, 16.62], [8.149, 5.737, 20.745], [1.339, 5.721, 18.717], [4.539, 7.287, 16.882], [2.58, 1.726, 18.391], [1.147, 0.491, 20.745], [6.344, 10.07, 18.994], [6.408, 9.586, 21.224], [6.2, 8.574, 17.236], [9.06, 6.583, 16.977], [4.108, 2.693, 15.454], [9.768, 2.825, 16.007], [3.956, 6.418, 14.603], [1.921, 9.078, 12.212], [1.317, 9.969, 14.578], [5.226, 1.019, 12.64], [4.503, 9.782, 17.094], [1.662, 2.432, 15.54], [7.932, 5.986, 14.596]]}, "structure_after_r2SCAN": {"cell_angstrom": [10.5, 10.5, 28.0], "elements": "O O Si O O O O Si O O O Si O O O Si O Si Si O O O O O O O Si O Si Si O O O Si O O Si O Si O Si O O O O Si O O Si O Si O O O O Si O O Si O O Si Si O O Si Si O Si Si O O O O Hf O O O O O O O O O Hf Hf O Hf Hf O O Hf O Hf O O O Hf O Hf Hf O O O O O O Hf Hf O O O Hf Hf O O Hf O Hf O O Hf O O O Hf O O O O Hf Hf O Hf O O O Hf O O O O Hf Hf O O Pm Pm O Pm O O O Pm", "tags": "1000100110000110010010110010011010101111100110011111001110000100111100112212111222122212111221121121212122212211121212112222122111122211211121211111111111", "positions_angstrom": [[6.471, 9.043, 9.901], [10.329, 9.98, 5.463], [3.38, 1.358, 6.166], [6.757, 5.049, 8.36], [0.653, 9.209, 9.967], [6.169, 8.656, 5.663], [4.841, 9.188, 7.846], [3.505, 8.28, 11.489], [2.745, 1.829, 12.992], [3.032, 5.545, 5.238], [8.821, 7.913, 5.539], [7.364, 7.682, 6.207], [7.902, 3.769, 6.391], [8.604, 7.61, 10.133], [3.465, 1.832, 10.506], [0.332, 0.782, 6.282], [10.494, 8.426, 7.572], [4.298, 2.019, 9.117], [10.331, 9.633, 8.661], [9.469, 2.91, 8.388], [9.119, 5.133, 10.149], [4.723, 3.605, 8.988], [5.918, 5.166, 10.881], [5.447, 0.864, 9.252], [10.488, 4.592, 6.683], [1.016, 7.548, 5.273], [9.95, 3.834, 9.653], [3.54, 8.05, 5.901], [9.413, 3.357, 6.827], [6.03, 4.377, 12.309], [7.558, 3.768, 12.419], [0.295, 0.471, 7.885], [9.645, 2.802, 10.906], [10.304, 8.426, 5.941], [5.852, 5.132, 13.7], [1.853, 0.997, 5.846], [1.228, 8.026, 10.898], [8.367, 6.406, 12.454], [4.056, 1.881, 12.014], [2.669, 4.408, 13.937], [8.061, 2.676, 11.3], [9.912, 2.078, 5.959], [6.963, 6.157, 5.903], [7.104, 2.998, 10.015], [0.883, 4.474, 9.164], [3.625, 4.202, 6.004], [1.872, 6.428, 7.404], [2.627, 7.33, 10.444], [7.808, 8.575, 9.183], [4.074, 9.435, 10.498], [6.12, 4.226, 9.57], [7.089, 9.908, 13.624], [3.558, 1.579, 7.773], [3.666, 2.724, 5.315], [4.863, 3.266, 12.195], [5.162, 9.765, 9.34], [4.281, 7.605, 12.67], [4.324, 0.111, 5.699], [2.386, 6.914, 5.92], [5.187, 4.408, 6.372], [7.48, 7.823, 7.806], [9.142, 6.465, 11.098], [4.714, 9.126, 6.244], [2.556, 3.998, 7.228], [0.197, 6.922, 11.384], [6.64, 0.861, 13.143], [2.705, 2.849, 14.28], [7.714, 1.259, 11.961], [6.7, 4.818, 6.749], [1.29, 4.928, 7.64], [6.716, 1.933, 14.377], [8.762, 9.866, 8.961], [6.403, 5.472, 22.406], [1.153, 8.226, 20.645], [3.006, 3.088, 16.992], [1.145, 5.498, 20.454], [10.006, 4.666, 14.77], [6.598, 6.783, 18.169], [10.005, 7.918, 14.559], [4.657, 8.228, 20.634], [4.656, 0.253, 20.448], [6.403, 0.222, 22.401], [10.056, 1.403, 17.683], [2.901, 5.474, 22.4], [9.906, 9.346, 20.943], [8.151, 1.509, 22.038], [2.993, 4.211, 18.786], [8.152, 6.758, 22.036], [1.022, 0.168, 18.259], [1.577, 9.764, 16.558], [0.911, 7.192, 17.438], [4.653, 1.511, 22.032], [4.652, 2.977, 20.643], [4.422, 0.314, 18.354], [4.92, 2.025, 17.577], [9.903, 7.911, 22.47], [4.641, 4.428, 16.643], [8.284, 0.296, 18.251], [6.401, 7.913, 22.457], [4.804, 5.61, 18.268], [4.653, 6.763, 22.027], [3.078, 6.742, 18.612], [6.401, 2.663, 22.467], [7.543, 1.659, 17.007], [1.149, 2.974, 20.642], [9.9, 5.469, 22.406], [8.159, 8.223, 20.645], [0.352, 6.263, 15.626], [9.898, 4.093, 20.936], [9.9, 2.661, 22.463], [6.384, 4.314, 18.82], [1.584, 4.707, 16.649], [8.113, 5.259, 18.093], [2.899, 4.094, 20.936], [9.879, 9.596, 18.85], [2.906, 7.912, 22.457], [2.803, 8.12, 17.125], [9.906, 0.22, 22.414], [8.439, 9.191, 14.834], [2.828, 9.479, 18.819], [2.9, 2.662, 22.462], [2.906, 9.345, 20.932], [8.158, 0.247, 20.458], [4.654, 5.498, 20.45], [8.001, 9.476, 16.754], [1.151, 1.509, 22.034], [2.907, 0.221, 22.399], [6.975, 7.707, 15.239], [2.146, 7.478, 15.178], [9.928, 4.566, 18.75], [6.087, 2.788, 16.122], [6.403, 4.094, 20.937], [8.149, 2.97, 20.643], [1.15, 6.76, 22.034], [9.761, 0.246, 14.7], [7.577, 4.17, 16.344], [8.15, 5.497, 20.454], [1.34, 5.551, 18.441], [4.551, 7.044, 16.596], [2.578, 1.488, 18.143], [1.148, 0.251, 20.454], [6.348, 9.811, 18.708], [6.409, 9.346, 20.932], [6.219, 8.335, 16.965], [9.081, 6.302, 16.667], [4.033, 2.501, 15.205], [9.64, 2.463, 15.68], [3.964, 6.173, 14.422], [1.994, 8.875, 12.147], [1.192, 9.562, 14.361], [5.131, 0.76, 12.486], [4.52, 9.54, 16.81], [1.569, 2.348, 15.373], [7.954, 5.723, 14.499]]}, "notes_on_the_results": {"known_limit": "Where our DFT code holds a lanthanide's 4f shell in the core, it uses pslibrary's PAW files with an added f projector. That projector was set by agreement with VASP, so a repeat in VASP isn't wholly independent. "}, "run_times": ["melt and quench of 2 cells with the learned potential PET-MAD, 64 runs (154 atoms): 2,827 to 5,290 s each on 4 vCPUs (AMD EPYC).", "r²SCAN relaxation in our DFT code, 128 runs (154 atoms): 116 to 854 s each on 16 vCPUs (AMD EPYC, Intel Xeon).", "HSE06 single point in our DFT code, 4 runs (154 atoms): 492 to 603 s each on 16 vCPUs (AMD EPYC)."]}